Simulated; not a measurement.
{"formula": "BiInSe2", "space_group": "R-3m", "property": "relaxed structure and formation energy", "method": {"name": "r²SCAN+rVV10", "program": "dft"}, "notes": ["A learned potential took the relaxation's first steps, and DFT finished it. No distortion of lower symmetry was looked for, except any that an order of spins or orbitals brings, so the crystal may be unstable against one.", "The values with spin–orbit coupling rest on a further run, with no atom moved. All the others leave it out. In our tests on four compounds of Pb, formation energies lay 0.12 eV per atom below measured enthalpies on average without the coupling, and 0.03 below with it.", "The hull is built from a list of measured and predicted phases of these elements, in the same method. Most of those were relaxed by a learned potential and then loosely by DFT, which in a few left the potential's cell as it was.", "Without spin–orbit coupling, which lowers free atoms of Tl, Pb, Bi and Po, the cohesive energy is too high.", "The formation energy is relative to rhombohedral Bi, fcc In and trigonal Se.", "Our list of phases has no other structure of this formula, so none was compared.", "Its two gaps alone don't show whether spin–orbit coupling has inverted the bands."], "caution": "Some of these results are doubtful; see the notes after them.", "structure": {"cell": {"a": 4.256, "c": 21.459}, "sites": [["Bi", "3a", 0, 0, 0], ["In", "3b", 0, 0, 0.5], ["Se", "6c", 0, 0, 0.2549]], "relaxed_in": "r²SCAN+rVV10", "before_relaxation": {"source": "a calculated one from the Alexandria database", "space_group": "R-3m", "cell": {"a": 4.307, "c": 21.813}, "sites": [["Bi", "3a", 0, 0, 0], ["In", "3b", 0, 0, 0.5], ["Se", "6c", 0, 0, 0.2561]]}}, "values": {"formation_energy_eV_per_atom": -0.431, "energy_above_hull_meV_per_atom": 90, "cohesive_energy_eV_per_atom": 3.08, "band_gap_eV": 0.0, "states_at_fermi_level_per_eV_per_atom": 0.03, "unenhanced_sommerfeld_coefficient_mJ_per_K2_per_mol_of_atoms": 0.06, "density_g_per_cm3": 7.13, "volume_Å3_per_atom": 28.05, "magnetic_order": "none", "formation_energy_with_spin_orbit_eV_per_atom": -0.392, "band_gap_with_spin_orbit_eV": 0.09, "dimensions_of_bonding": 3, "is_polar": false, "nearest_neighbours_Å": {"Bi–Se": 2.98, "In–Se": 3.1}, "neighbours": {"Bi": "6 Se at 2.98 Å [BiSe₆ octahedron]", "In": "6 Se at 3.10 Å [InSe₆ octahedron, angles 87 to 93°]", "Se": "3 Bi at 2.98 Å and 3 In at 3.10 Å"}, "lowest_mixture_of_other_formulas": [{"formula": "BiIn2Se4", "space_group": "P4/nnc", "share_of_atoms": 0.5, "formation_energy_eV_per_atom": -0.594, "structure_is_by_analogy": true}, {"formula": "BiInSe", "space_group": "Pnma", "share_of_atoms": 0.321, "formation_energy_eV_per_atom": -0.452, "structure_is_by_analogy": true}, {"formula": "Bi2Se3", "space_group": "R-3m", "share_of_atoms": 0.179, "formation_energy_eV_per_atom": -0.439, "structure_is_from": "the Materials Project"}], "energy_above_that_mixture_meV_per_atom": 90}, "notes_on_the_results": {"notes": ["The states at the Fermi level are averaged over about 0.1 eV. Its bands overlap so little that this average may be what gives it most of them, so they and the Sommerfeld coefficient are only rough.", "Through its 6 Se, Bi shares edges with 6 Bi and 6 In, and corners with 6 In. Through its 6 Se, In shares edges with 6 Bi and 6 In, and corners with 6 Bi.", "The relaxed crystal is itself among the listed phases, one built by analogy with a form of TlBiSe₂.", "No moments survive from a start with parallel spins.", "It has no gap, as the valence and conduction bands overlap, by at least 0.18 eV.", "Its bands, in r²SCAN+rVV10, touch or overlap only slightly, and that functional can close a real gap."], "on_the_method": {"known_error": "On compounds with a large volume per atom in our tests, it missed measured formation enthalpies by 0.06 eV per atom and volumes by 1.7% on average. Its competing phases and elements may have used any of our builds. Put on one zero, their energies agreed within 0.13 meV per atom in nine of ten, but about one magnetic run in fifty ended in another state."}}, "run_times": {"relaxation_and_ground_state": ["r²SCAN+rVV10 single point, 3 runs (4 atoms, 108 k-points): from 5 s (light settings) to 7 s (spin-polarised, light settings) on 4 vCPUs (AMD EPYC), summing to 19 s.", "r²SCAN+rVV10 relaxation, 2 runs (4 atoms, 6 steps): 12 s (196 k-points) and 15 s (392 k-points) on 4 vCPUs (AMD EPYC).", "r²SCAN+rVV10 single point with band energies, 3 runs (4 atoms, 242 k-points): from 7 s (bands at 36 k-points) to 14 s (bands at 152 k-points) on 4 vCPUs (AMD EPYC), summing to 28 s.", "r²SCAN+rVV10 single point with band energies (4 atoms, 242 k-points, bands at 667 k-points): 11 s on 16 vCPUs (AMD EPYC).", "r²SCAN+rVV10 single point with density of states (4 atoms, 1,372 k-points): 18 s on 4 vCPUs (AMD EPYC).", "r²SCAN+rVV10+SOC single point with density of states (4 atoms, 1,372 k-points): 45 s on 16 vCPUs (AMD EPYC).", "r²SCAN+rVV10+SOC single point with band energies, 2 runs (4 atoms, 1,372 k-points): 12 s (bands at 10 k-points) and 16 s (with a search for the band edges over many further k-points) on 16 vCPUs (AMD EPYC).", "Together these used 29 vCPU-minutes."]}}